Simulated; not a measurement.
{"formula": "MgO", "crystal": "MgO", "space_group": "Fm-3m", "property": "how much a point defect lowers the lattice thermal conductivity", "of": {"defect": "Ge on Mg's site", "site": "4a (0, 0, 0)", "charge": 0, "unpaired_electrons": 0, "guest's_distance_from_that_site_in_r²SCAN_Å": 0.0, "masses_amu": {"Ge": 72.6, "Mg": 24.3}, "1e20_per_cm3_as_percent_of_the_atoms": 0.092}, "series": ["Defects on Mg's site in MgO, at a charge of 0, as scatterers of heat", "Ge on Mg's site in MgO, at each charge, as a scatterer of heat", "Ge on Mg's site in different crystals, at a charge of 0, as a scatterer of heat"], "method": {"programs": "VASP 6.6.1 for the forces, phono3py 4.13 for three-phonon scattering and the Boltzmann equation, FourPhonon 1.3 for four-phonon scattering, and our own scripts for the sum over the three lowest branches, isotope scattering (by Tamura's formula), relaxations, force constants and T-matrix", "steps": ["The defect's spin and starting structure were taken from a separate search of ours in VASP, among several structures. By that search's energies in r²SCAN, set against HSE06's band edges, this is its stable charge for Fermi levels from 4.02 to 6.54 eV above the valence-band top, in a gap of 6.54 eV.", "It was relaxed in r²SCAN in supercells of 64 and 216 sites, and from r²SCAN's structure in HSE06 and in PBEsol in 64, each at that method's own lattice constants. Since one k-point can distort a defect in the small supercell, r²SCAN relaxed it there with 4 symmetric ones, and the force that one alone then leaves was taken out of the other two methods' relaxations. Its distances and stretching constants are given for the large supercell in r²SCAN, and for the small one in the other two.", "In each of those, force constants were calculated for the guest and its first neighbours, and for any far-moved or spin-bearing atoms and their neighbours, by moves of ±0.02 Å, with symmetry used for equivalent atoms. In r²SCAN's small supercell that was done for the nearest 19 atoms, out to about the second neighbours, and every method takes the outer ones' part from there. HSE06 and PBEsol take the change from the small supercell to the large one from r²SCAN. Further out, to about 8 Å, the change in the force constants comes from the defect's strain and the pure crystal's third-order constants.", "Each phonon's rate of scattering is the T-matrix's, which holds to all orders for one defect in an endless crystal (after Mingo and others, 2010). It's averaged over the defect's orientations, multiplied by the concentration, and added to the phonon's other rates. A rate that is given for a frequency is a weighted mean over the phonons within about 12% of it, each scaled to it as the fourth power (or within about 20% and as the square, for the pure crystal's). So near a sharp resonance it can be far from the rate at that very frequency. Mass and bonds interfere, so their separate parts don't add up to the whole. A resonance here is a frequency at which one scattering channel's phase shift rises through an odd multiple of π/2, where that channel scatters as strongly as it can. It may be sharp or very broad, and is counted only if the shift goes on by at least 0.1π before it falls back. The shifts are found with the crystal's spectrum smoothed over about 0.2% of its highest frequency, so a resonance that needs a sharper feature of that spectrum, such as a flat band's edge, isn't counted. In 200 tests on coarser grids of frequencies and wavevectors, 96% gave the same result within 3%. In the others the lowest resonance moved by up to 60%, or was found on only one grid.", "The pure crystal was relaxed in each method, at 0 K and with no thermal expansion. HSE06's was relaxed in r²SCAN with the hybrid's change in the forces and stress added, as found in a supercell of 64 atoms.", "Its harmonic force constants come from moving each atom by ±0.02 Å, in r²SCAN in a supercell of 216 atoms. HSE06's and PBEsol's are those, plus the method's own difference from r²SCAN in 64 atoms. Each supercell has one k-point, away from Γ, and a cutoff of 420 eV. The dipoles' long-range part has VASP's Born charges in PBEsol, and the electronic permittivity in r²SCAN from our DFT code. It's multiplied by 1.01 in HSE06 and 0.92 in PBEsol, as fitted to their distant force constants.", "Its third- and fourth-order constants were fitted to the forces in small, randomly shaken supercells, in r²SCAN and in PBEsol. HSE06 has no fit of its own. It takes r²SCAN's, with the third order multiplied by 0.98, the ratio of the two methods' cubic forces in one shaken supercell.", "The conductivity is the lattice's alone, with three-phonon, four-phonon and natural isotope scattering, and is a mean over directions unless one is named. Relaxation times were summed over a mesh of 29,791 wavevectors, except in the three lowest branches, which our own script summed over 6,000 distinct ones that crowd towards Γ. There the three- and four-phonon rates are interpolated, with the three-phonon ones near Γ calculated on meshes two and four times as fine. For longer waves than were calculated, both are taken to fall as the square of the frequency. What the full solution of the Boltzmann equation adds to the relaxation times' result was taken from a mesh of 9,261 wavevectors, and the tunnelling between branches was added."], "known_error": "This method missed our pass mark against measurements at 300 K. For 11 impurities that give few free carriers, r²SCAN's added thermal resistivity is typically off by a factor of 1.6, either way, where the mark was 1.5. The worst three are off by 2.5 to 3, and the conductivity itself typically by 22%. Of 21 pairs of their samples that differ clearly, 15 are in the right order. A twelfth impurity gave no result. No oxide is in that check. The change in the force constants is cut off beyond the nearest atoms, in every method alike. Against r²SCAN's own forces for a frozen sound wave, on ten dopants, that put the bonds' part of the scattering off by about 10% in the middle of the acoustic band, and by a typical factor of 1.5 (2.7 at worst) at the lowest frequencies tested, either way. Against published calculations of 12 defects, r²SCAN's added resistivity is within 40% for nine. For three shallow dopants it's about two to four times smaller than theirs, which we haven't explained."}, "results": {"r²SCAN": {"mean_conductivity_at_300_K_W_per_m_K": {"pure": 50.4, "1e17 per cm³": 50.3, "1e18 per cm³": 50.1, "1e19 per cm³": 48.3, "1e20 per cm³": 37.9, "1e21 per cm³": 17.7}, "defects_per_cm3_that_lower_it_by": {"a tenth": 2.8e+19, "half": 4.1e+20}, "with_1e20_defects_per_cm3": {"fall_at_300_K_percent": 25, "added_thermal_resistivity_at_300_K_m_K_per_kW": 6.5, "conductivity_at_300_K_with_part_of_the_scattering_W_per_m_K": {"the change of mass alone": 42.2, "the change of the bonds alone": 42.3}, "other_conductivities_W_per_m_K": {"at 200 K": {"pure": 81.8, "with_defects": 53.5}, "at 400 K": {"pure": 36.0, "with_defects": 29.2}, "at 600 K": {"pure": 22.3, "with_defects": 19.5}, "with boundaries that limit free paths to 20 nm, at 300 K": {"pure": 19.7, "with_defects": 16.5}, "with boundaries that limit free paths to 100 nm, at 300 K": {"pure": 32.9, "with_defects": 25.2}, "with boundaries that limit free paths to 1000 nm, at 300 K": {"pure": 44.2, "with_defects": 32.7}}, "below_which_half_of_the_heat_is_carried_by_relaxation_times_at_300_K": {"frequency_THz": {"pure": 6.9}, "free_path_nm": {"pure": 33}}, "mean_scattering_rates_of_phonons_at_300_K_per_ns": {"2 THz": {"by_the_defects": 0.62, "by_their_mass_alone": 0.45, "by_their_bonds_alone": 0.12, "in_the_pure_crystal": 55}, "3 THz": {"by_the_defects": 6.5, "by_their_mass_alone": 3.5, "by_their_bonds_alone": 0.74, "in_the_pure_crystal": 140}, "4 THz": {"by_the_defects": 170, "by_their_mass_alone": 24, "by_their_bonds_alone": 3.2, "in_the_pure_crystal": 300}, "6 THz": {"by_the_defects": 92, "by_their_mass_alone": 170, "by_their_bonds_alone": 82, "in_the_pure_crystal": 330}, "8 THz": {"by_the_defects": 100, "by_their_mass_alone": 35, "by_their_bonds_alone": 100, "in_the_pure_crystal": 370}, "12 THz": {"by_the_defects": 140, "by_their_mass_alone": 19, "by_their_bonds_alone": 130, "in_the_pure_crystal": 540}}}, "lowest_resonance": {"frequency_THz": 4.4}, "the_guest's_neighbours": [{"to": "6 O", "distance_Å": 2.23, "stretching_constant_eV_per_Å2": 1.1}], "Mg's_neighbours_in_the_pure_crystal": [{"to": "6 O", "distance_Å": 2.1, "stretching_constant_eV_per_Å2": 1.4}], "principal_stiffnesses_against_moving_that_atom_alone_eV_per_Å2": {"Ge": [10.9, 10.9, 10.9], "Mg in the pure crystal": [12.3, 12.3, 12.3]}}, "HSE06": {"mean_conductivity_at_300_K_W_per_m_K": {"pure": 51.2, "1e17 per cm³": 51.2, "1e18 per cm³": 51.0, "1e19 per cm³": 49.2, "1e20 per cm³": 38.7, "1e21 per cm³": 18.2}, "defects_per_cm3_that_lower_it_by": {"a tenth": 2.9e+19, "half": 4.3e+20}, "with_1e20_defects_per_cm3": {"fall_at_300_K_percent": 24, "added_thermal_resistivity_at_300_K_m_K_per_kW": 6.3, "conductivity_at_300_K_with_part_of_the_scattering_W_per_m_K": {"the change of mass alone": 43.0, "the change of the bonds alone": 43.4}, "other_conductivities_W_per_m_K": {"at 200 K": {"pure": 83.3, "with_defects": 54.8}, "at 400 K": {"pure": 36.7, "with_defects": 29.8}, "at 600 K": {"pure": 22.6, "with_defects": 19.8}, "with boundaries that limit free paths to 20 nm, at 300 K": {"pure": 19.8, "with_defects": 16.7}, "with boundaries that limit free paths to 100 nm, at 300 K": {"pure": 33.2, "with_defects": 25.4}, "with boundaries that limit free paths to 1000 nm, at 300 K": {"pure": 44.8, "with_defects": 33.2}}, "below_which_half_of_the_heat_is_carried_by_relaxation_times_at_300_K": {"frequency_THz": {"pure": 6.8}, "free_path_nm": {"pure": 34}}, "mean_scattering_rates_of_phonons_at_300_K_per_ns": {"2 THz": {"by_the_defects": 0.61, "by_their_mass_alone": 0.46, "by_their_bonds_alone": 0.12, "in_the_pure_crystal": 53}, "3 THz": {"by_the_defects": 6.4, "by_their_mass_alone": 3.6, "by_their_bonds_alone": 0.73, "in_the_pure_crystal": 130}, "4 THz": {"by_the_defects": 150, "by_their_mass_alone": 24, "by_their_bonds_alone": 3.2, "in_the_pure_crystal": 290}, "6 THz": {"by_the_defects": 94, "by_their_mass_alone": 160, "by_their_bonds_alone": 89, "in_the_pure_crystal": 330}, "8 THz": {"by_the_defects": 99, "by_their_mass_alone": 34, "by_their_bonds_alone": 96, "in_the_pure_crystal": 370}, "12 THz": {"by_the_defects": 140, "by_their_mass_alone": 19, "by_their_bonds_alone": 130, "in_the_pure_crystal": 540}}}, "lowest_resonance": {"frequency_THz": 4.4}, "the_guest's_neighbours": [{"to": "6 O", "stretching_constant_eV_per_Å2": 0.8}], "Mg's_neighbours_in_the_pure_crystal": [{"to": "6 O", "distance_Å": 2.1}], "principal_stiffnesses_against_moving_that_atom_alone_eV_per_Å2": {"Ge": [11.2, 11.2, 11.2], "Mg in the pure crystal": [12.3, 12.3, 12.3]}}, "PBEsol": {"mean_conductivity_at_300_K_W_per_m_K": {"pure": 50.5, "1e17 per cm³": 50.5, "1e18 per cm³": 50.3, "1e19 per cm³": 48.4, "1e20 per cm³": 37.9, "1e21 per cm³": 17.7}, "defects_per_cm3_that_lower_it_by": {"a tenth": 2.8e+19, "half": 4.1e+20}, "with_1e20_defects_per_cm3": {"fall_at_300_K_percent": 25, "added_thermal_resistivity_at_300_K_m_K_per_kW": 6.6, "conductivity_at_300_K_with_part_of_the_scattering_W_per_m_K": {"the change of mass alone": 42.3, "the change of the bonds alone": 42.7}, "other_conductivities_W_per_m_K": {"at 200 K": {"pure": 81.1, "with_defects": 53.1}, "at 400 K": {"pure": 36.2, "with_defects": 29.3}, "at 600 K": {"pure": 22.3, "with_defects": 19.4}, "with boundaries that limit free paths to 20 nm, at 300 K": {"pure": 20.0, "with_defects": 16.8}, "with boundaries that limit free paths to 100 nm, at 300 K": {"pure": 33.5, "with_defects": 25.6}, "with boundaries that limit free paths to 1000 nm, at 300 K": {"pure": 44.8, "with_defects": 33.0}}, "below_which_half_of_the_heat_is_carried_by_relaxation_times_at_300_K": {"frequency_THz": {"pure": 6.9}, "free_path_nm": {"pure": 30}}, "mean_scattering_rates_of_phonons_at_300_K_per_ns": {"2 THz": {"by_the_defects": 0.65, "by_their_mass_alone": 0.51, "by_their_bonds_alone": 0.14, "in_the_pure_crystal": 55}, "3 THz": {"by_the_defects": 5.7, "by_their_mass_alone": 4.0, "by_their_bonds_alone": 0.75, "in_the_pure_crystal": 150}, "4 THz": {"by_the_defects": 80, "by_their_mass_alone": 28, "by_their_bonds_alone": 2.7, "in_the_pure_crystal": 290}, "6 THz": {"by_the_defects": 95, "by_their_mass_alone": 150, "by_their_bonds_alone": 30, "in_the_pure_crystal": 310}, "8 THz": {"by_the_defects": 91, "by_their_mass_alone": 31, "by_their_bonds_alone": 100, "in_the_pure_crystal": 350}, "12 THz": {"by_the_defects": 130, "by_their_mass_alone": 18, "by_their_bonds_alone": 120, "in_the_pure_crystal": 550}}}, "lowest_resonance": {"frequency_THz": 4.7}, "the_guest's_neighbours": [{"to": "6 O"}], "Mg's_neighbours_in_the_pure_crystal": [{"to": "6 O", "distance_Å": 2.1}], "principal_stiffnesses_against_moving_that_atom_alone_eV_per_Å2": {"Ge": [11.2, 11.2, 11.2], "Mg in the pure crystal": [11.8, 11.8, 11.8]}}}, "structure": {"host": {"cell_in_Å": {"r²SCAN": {"a": 4.193}, "HSE06": {"a": 4.197}, "PBEsol": {"a": 4.208}}, "sites_in_r²SCAN": [["Mg", "4a", 0.0, 0.0, 0.0], ["O", "4b", 0.5, 0.5, 0.5]], "starting_structure": "a measured one from the Crystallography Open Database"}, "the_guest's_place_in_r²SCAN_as_fractions_of_the_cell": [0.0, 0.0, 0.0], "nearby_atoms_in_r²SCAN_in_Å_from_the_guest_with_x_along_a_and_y_in_the_plane_of_a_and_b": [["Ge", 0.0, 0.0, 0.0], ["O", 0.0, 0.0, 2.23], ["O", 0.0, 2.23, 0.0], ["O", -2.23, 0.0, 0.0], ["O", 2.23, 0.0, 0.0], ["O", 0.0, -2.23, 0.0], ["O", 0.0, 0.0, -2.23], ["Mg", 2.12, 2.12, 0.0], ["Mg", -2.12, -2.12, 0.0], ["Mg", -2.12, 0.0, -2.12], ["Mg", 0.0, 2.12, -2.12], ["Mg", 2.12, 0.0, 2.12], ["Mg", 0.0, -2.12, 2.12], ["Mg", 2.12, -2.12, 0.0], ["Mg", 0.0, -2.12, -2.12], ["Mg", 2.12, 0.0, -2.11], ["Mg", -2.11, 2.12, 0.0], ["Mg", -2.11, 0.0, 2.12], ["Mg", 0.0, 2.12, 2.12]]}, "notes": {"on all the methods": ["These values are for this defect alone, spread at random, with no clusters or precipitates. The higher concentrations may be far more than the crystal can dissolve.", "Spin–orbit coupling is left out.", "In r²SCAN, the added resistivity at 1e20 per cm³ changes by 0.8% without the finest mesh of wavevectors, by relaxation times, and by 1.9% if the second neighbours' own force constants come from the strain alone.", "The pure crystal's own force constants and scattering rates were calculated once beforehand, in 138 core-hours, which the runs below leave out."]}, "run_times": ["r²SCAN relaxation in VASP, 2 runs (64 to 216 atoms): 380 to 1,199 s each on 32 vCPUs (AMD EPYC, Intel Xeon).", "r²SCAN relaxation in VASP (64 atoms): 47 s on 16 vCPUs (AMD EPYC).", "r²SCAN force constants in VASP (64 atoms): 515 s on 16 vCPUs (AMD EPYC).", "the change in the force constants, and the supercell's stability, 4 runs: 2 s each on 4 vCPUs (AMD EPYC, Intel Xeon).", "r²SCAN force constants in VASP (216 atoms): 2,435 s on 32 vCPUs (AMD EPYC).", "the T-matrix, and the Boltzmann equation in phono3py, 3 runs: 317 to 1,000 s each on 16 vCPUs (AMD EPYC, Intel Xeon).", "the scattering's phase shifts, for any resonances, 3 runs: 69 to 75 s each on 16 vCPUs (AMD EPYC, Intel Xeon).", "HSE06 relaxation in VASP (64 atoms): 313 s on 16 vCPUs (AMD EPYC).", "HSE06 force constants in VASP (64 atoms): 760 s on 16 vCPUs (Intel Xeon).", "PBEsol relaxation in VASP (64 atoms): 53 s on 16 vCPUs (Intel Xeon).", "PBEsol force constants in VASP (64 atoms): 220 s on 16 vCPUs (AMD EPYC)."]}